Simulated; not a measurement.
{"material": "P4₂/mnm RuO₂(100) on P4/mmm SrNb₄O₆(001)", "family": "joints between two conductors", "design": {"substrate": "SrNb4O6", "film": "RuO2", "fit": 1}, "method": "One abrupt interface between two stoichiometric slabs in vacuum, at 0 K, with the film strained to the substrate. Indices are on the axes of each space group's standard setting. Each crystal was relaxed beforehand in r²SCAN+rVV10 in VASP. The learned potential PET-MAD ranked its faces and endings, and with D3 chose the arrangement, and but for magnetic metals and some other magnets set the film's thinning and inner displacements and each slab's far face, which DFT holds as they are. r²SCAN+rVV10 in our DFT code (PAW, 480 eV, dipole correction) relaxed up to 6 Å on each side of the interface, and the same atoms of each slab alone, for up to three pairs of endings. The values are those of the pair with the highest work of separation less the cost of its two cuts, which is the potential's less what the bare slabs gain in DFT.", "check_against_measurements": {"summary": "The works were compared with published values for 30 pairs. The 6 pairs of solid elements, whose values rest on estimated surface energies, were 0.27 J/m² off (root mean square), but the 24 of a metal on a carbide, nitride or boride, mostly measured as liquid drops and then raised by 28% (the median by which the solid metals' calculated surface energies exceed their liquids' measured surface tensions), were 1.3 J/m² too high on average, and their differences hardly beat predicting none (1.15 against 1.26 J/m²). The work functions of 41 faces, nearly all of elements, were 0.31 eV off, and 0.11 eV too low on average. Works between other compounds, and the distance, are unchecked. About a fifth of the library was added after this comparison: most of its magnets, ordered alloys and semimetals, every crystal of over 24 atoms, and those with Pr, Nd or a noble gas.", "properties": {"work of separation": {"bar": "missed, with an error in a change of 1.18 J/m², against a bar of 0.45 and 1.44 for predicting no change", "least_change_taken_as_resolved": "1.45 J/m²"}, "contact potential": {"bar": "missed, with an error in a change of 0.41 eV, against a bar of 0.30 and 0.82 for predicting no change", "least_change_taken_as_resolved": "0.45 eV"}}}, "warnings": ["Nothing tests how far the two crystals would react in time, or whether this interface could be grown. Other faces, endings or oxygen contents can give very different values."], "caution": "Some of these results are doubtful; see the notes after them.", "substrate": {"formula": "SrNb4O6", "space_group": "P4/mmm", "lattice_lengths_A": [4.162, 4.162, 16.19], "face": "(001)", "cells_in_the_ending": 1, "outer_planes_before_relaxing": "SrO, NbO₂ at 2.0 Å", "on_the_relaxed_bare_face": "each element's outermost atom lies at a depth of 0.0 Å for O, 0.3 Å for Sr and 1.9 Å for Nb", "bare_work_function_eV": 1.87}, "film": {"formula": "RuO2", "space_group": "P4_2/mnm", "lattice_lengths_A": [4.469, 4.469, 3.11], "face": "(100)", "cells_in_the_ending": 1, "outer_planes_before_relaxing": "O, Ru at 0.9 Å, O at 1.7 Å, O at 2.2 Å", "on_the_relaxed_bare_face": "each element's outermost atom lies at a depth of 0.0 Å for O and 1.0 Å for Ru", "note": "The lattice lengths are the unstrained crystal's, and the bare levels the strained film's.", "bare_work_function_eV": 5.78}, "fit": "6 cells of RuO₂(100) on 5 of SrNb₄O₆(001), with [001] along [120], in 86.6 Å² and 218 atoms; the film is strained by +4.1% and −0.3% in the plane and −3.6% along its normal", "values": {"work_of_separation_J_per_m2": 1.95, "shortest_distance_across_A": 2.26, "contact_potential_eV": 3.91}, "standard_errors": {}, "definitions": {"work_of_separation_J_per_m2": "The energy to part the interface into two relaxed slabs, with the film still strained.", "shortest_distance_across_A": "The shortest distance between an atom of the substrate and one of the film.", "contact_potential_eV": "The film's work function less the substrate's, on the bare faces that join."}, "search": ["the learned potential PET-MAD, with D3's dispersion, relaxed 32 placings of 2 pairs of endings, and has a work of separation of 1.97 J/m² for this one", "SrNb₄O₆ ends, before relaxing and in one cell of its face, in SrO, NbO₂ at 2.0 Å", "RuO₂ ends, before relaxing and in one cell of its face, in O, Ru at 0.9 Å, O at 1.7 Å, O at 2.2 Å"], "other_endings": ["in the same DFT with SrNb₄O₆ ending in NbO₂, Nb₂O at 2.2 Å, which ranks 0.25 J/m² behind: contact potential +2.82 eV and work of separation 1.73 J/m², with a bare work function of 2.96 eV for SrNb₄O₆ and O–Nb nearest across (its joined cell's furthest atom, of O, moved 1.40 Å; less sure, for a rearranged joined cell)"], "bonding": "shortest distance across 2.26 Å (O–Sr, the film's atom first); contacts within 1.17 times their covalent radii and 0.7 Å of both atoms' shortest: O–Sr 10.4 per nm² at 2.26–2.58 Å, Ru–Sr 1.2 per nm² at 3.09 Å", "structure": {"cell_A": [[4.162, 8.324, 0.0], [-8.324, 4.162, 0.0], [0.0, 0.0, 43.2]], "symbols": "O O Nb Nb Nb O Nb O O O Nb Nb Nb O O Sr O Nb O O O Sr O O Nb Nb Nb O Nb O O O Nb Nb Nb O O Sr O Nb O O O Sr O O Nb Nb Nb O Nb O O O Nb Nb Nb O O Sr O Nb O O O Sr O O Nb Nb Nb O Nb O O O Nb Nb Nb O O Sr O Nb O O O Sr O O Nb Nb Nb O Nb O O O Nb Nb Nb O O Sr O Nb O O O Sr O Ru O O Ru O O Ru O O Ru O O Ru O O Ru O O Ru O O Ru O O Ru O O Ru O O Ru O O Ru O O Ru O O Ru O O Ru O O Ru O O Ru O O Ru O O Ru O O Ru O O Ru O O Ru O O Ru O O Ru O O Ru O O Ru O O Ru O O Ru O O Ru O O Ru O O Ru O O Ru O O Ru O O Ru O O Ru O O Ru O", "substrate_atoms": 110, "positions_from_the_learned_potential_A": [[-4.16, 6.24, 7.01], [-2.09, 4.16, 7.01], [-2.08, 6.25, 7.14], [-4.16, 6.24, 9.05], [-2.08, 4.15, 9.05], [-4.16, 4.16, 9.22], [-2.08, 6.24, 11.24], [-4.16, 6.24, 11.24], [-2.08, 4.16, 11.24], [-4.16, 4.16, 13.28], [-4.16, 6.24, 13.37], [-2.08, 4.16, 13.37], [-2.08, 6.24, 15.32], [-4.16, 6.24, 15.5], [-2.08, 4.16, 15.5], [-4.28, 4.04, 17.36], [-2.13, 6.48, 17.39], [-2.18, 6.06, 19.32], [-4.11, 6.2, 19.32], [-2.16, 4.16, 19.09], [-1.72, 6.11, 21.12], [-4.3, 3.69, 21.54], [-4.16, 10.41, 7.01], [-2.09, 8.33, 7.01], [-2.08, 10.41, 7.14], [-4.16, 10.41, 9.05], [-2.08, 8.32, 9.05], [-4.16, 8.32, 9.22], [-2.08, 10.41, 11.24], [-4.16, 10.41, 11.24], [-2.08, 8.32, 11.24], [-4.16, 8.32, 13.28], [-4.16, 10.41, 13.37], [-2.08, 8.32, 13.37], [-2.08, 10.41, 15.32], [-4.16, 10.41, 15.5], [-2.08, 8.32, 15.5], [-4.25, 8.18, 17.38], [-2.02, 10.34, 17.41], [-2.3, 10.25, 19.37], [-4.24, 10.35, 19.28], [-2.06, 8.34, 19.46], [-2.2, 10.75, 21.14], [-3.94, 7.16, 22.32], [-0.0, 2.08, 7.01], [-6.25, 4.16, 7.01], [-6.24, 6.25, 7.14], [-0.0, 2.08, 9.05], [-6.24, 4.15, 9.05], [-8.32, 4.16, 9.22], [-6.24, 6.24, 11.24], [0.0, 2.08, 11.24], [-6.24, 4.16, 11.24], [0.0, 0.0, 13.28], [0.0, 2.08, 13.37], [-6.24, 4.16, 13.37], [-6.24, 6.24, 15.32], [0.0, 2.08, 15.5], [-6.24, 4.16, 15.5], [4.02, 8.2, 17.35], [-6.14, 6.43, 17.44], [-6.32, 6.05, 19.41], [0.05, 2.01, 19.38], [-6.35, 4.15, 19.02], [-5.95, 5.84, 21.22], [3.94, 8.08, 21.18], [-0.0, 6.24, 7.01], [2.08, 4.16, 7.01], [2.08, 6.25, 7.14], [-0.0, 6.24, 9.05], [-6.24, 8.32, 9.05], [0.0, 4.16, 9.22], [2.08, 6.24, 11.24], [0.0, 6.24, 11.24], [2.08, 4.16, 11.24], [0.0, 4.16, 13.28], [0.0, 6.24, 13.37], [2.08, 4.16, 13.37], [2.08, 6.24, 15.32], [0.0, 6.24, 15.5], [2.08, 4.16, 15.5], [-0.04, 4.0, 17.37], [2.18, 6.24, 17.41], [1.88, 6.06, 19.36], [-0.03, 6.13, 18.98], [1.91, 4.14, 19.52], [1.67, 6.68, 21.09], [-0.06, 3.98, 21.56], [-4.16, 2.08, 7.01], [2.08, 8.33, 7.01], [-2.08, 2.09, 7.14], [-0.0, 10.41, 9.05], [2.08, 8.32, 9.05], [0.0, 8.32, 9.22], [-2.08, 2.08, 11.24], [0.0, 10.41, 11.24], [2.08, 8.32, 11.24], [0.0, 8.32, 13.28], [0.0, 10.41, 13.37], [2.08, 8.32, 13.37], [-2.08, 2.08, 15.32], [0.0, 10.41, 15.5], [2.08, 8.32, 15.5], [-0.14, 8.21, 17.37], [-1.98, 2.17, 17.39], [-2.21, 1.97, 19.35], [-0.0, 10.35, 19.37], [2.09, 8.39, 19.17], [-1.97, 2.33, 21.16], [-0.33, 8.23, 21.47], [-0.42, 5.21, 36.19], [-0.64, 3.58, 35.24], [0.93, 4.53, 34.38], [-1.89, 4.21, 33.97], [-1.96, 5.98, 33.07], [0.75, 2.89, 32.17], [-0.64, 5.32, 31.8], [-0.57, 3.55, 30.9], [0.87, 4.58, 30.0], [-1.9, 4.22, 29.65], [-1.96, 5.98, 28.76], [0.75, 2.9, 27.85], [-0.64, 5.33, 27.49], [-0.6, 3.56, 26.59], [0.82, 4.6, 25.66], [-1.9, 4.23, 25.27], [-1.97, 6.03, 24.48], [0.85, 2.91, 23.44], [-4.58, 7.29, 36.19], [-4.81, 5.67, 35.24], [-3.24, 6.62, 34.38], [-6.05, 6.29, 33.97], [-6.12, 8.06, 33.07], [-3.41, 4.97, 32.17], [-4.8, 7.4, 31.8], [-4.73, 5.63, 30.9], [-3.29, 6.66, 30.0], [-6.07, 6.3, 29.65], [-6.12, 8.06, 28.75], [-3.41, 4.97, 27.83], [-4.79, 7.38, 27.5], [-4.74, 5.64, 26.56], [-3.31, 6.67, 25.64], [-6.06, 6.33, 25.27], [-6.16, 8.15, 24.51], [-3.28, 4.94, 23.35], [-1.81, 2.43, 36.19], [2.13, 9.13, 35.24], [-0.46, 1.76, 34.38], [0.88, 9.76, 33.97], [-3.34, 3.2, 33.07], [3.53, 8.44, 32.17], [-2.02, 2.54, 31.8], [2.2, 9.1, 30.9], [-0.52, 1.8, 30.0], [0.87, 9.77, 29.65], [-3.35, 3.21, 28.75], [3.54, 8.43, 27.86], [-2.02, 2.54, 27.5], [2.23, 9.09, 26.61], [-0.54, 1.8, 25.67], [0.92, 9.78, 25.36], [-3.37, 3.21, 24.47], [3.72, 8.29, 23.43], [-5.97, 4.51, 36.19], [-2.03, 11.22, 35.24], [-4.62, 3.84, 34.38], [-3.28, 11.84, 33.97], [-7.5, 5.28, 33.07], [-0.64, 10.52, 32.17], [-6.19, 4.62, 31.8], [-1.96, 11.18, 30.9], [-4.68, 3.88, 30.0], [-3.29, 11.85, 29.65], [-7.51, 5.29, 28.75], [-0.64, 10.53, 27.84], [-6.19, 4.64, 27.46], [-1.98, 11.19, 26.59], [-4.72, 3.88, 25.59], [-3.31, 11.84, 25.3], [-7.59, 5.33, 24.47], [-0.18, 10.25, 23.25], [0.97, 7.98, 36.19], [0.74, 6.36, 35.24], [2.31, 7.31, 34.38], [-0.51, 6.98, 33.97], [-0.57, 8.75, 33.07], [2.14, 5.66, 32.17], [0.75, 8.09, 31.8], [0.81, 6.33, 30.9], [2.26, 7.35, 30.0], [-0.52, 7.0, 29.65], [-0.57, 8.76, 28.76], [2.14, 5.67, 27.86], [0.77, 8.1, 27.5], [0.82, 6.34, 26.61], [2.24, 7.33, 25.61], [-0.49, 7.02, 25.33], [-0.56, 8.82, 24.56], [-5.46, 9.28, 23.15], [-3.19, 10.06, 36.19], [-3.42, 8.44, 35.24], [-1.85, 9.39, 34.38], [-4.67, 9.07, 33.97], [-4.73, 10.83, 33.07], [-2.02, 7.74, 32.17], [-3.41, 10.17, 31.8], [-3.35, 8.41, 30.9], [-1.9, 9.43, 30.0], [-4.68, 9.08, 29.65], [-4.73, 10.84, 28.76], [-2.0, 7.74, 27.86], [-3.4, 10.17, 27.51], [-3.33, 8.4, 26.63], [-1.94, 9.44, 25.65], [-4.65, 9.04, 25.4], [-4.74, 10.75, 24.47], [-1.78, 7.73, 23.38]], "relaxed_positions_A": [[-4.16, 6.24, 7.01], [-2.09, 4.16, 7.01], [-2.08, 6.25, 7.14], [-4.16, 6.24, 9.05], [-2.08, 4.15, 9.05], [-4.16, 4.16, 9.22], [-2.08, 6.24, 11.24], [-4.16, 6.24, 11.24], [-2.08, 4.16, 11.24], [-4.16, 4.16, 13.28], [-4.16, 6.24, 13.37], [-2.08, 4.16, 13.37], [-2.08, 6.24, 15.32], [-4.16, 6.24, 15.5], [-2.08, 4.16, 15.5], [-4.28, 4.05, 17.33], [-2.11, 6.49, 17.4], [-2.19, 6.05, 19.32], [-4.1, 6.22, 19.34], [-2.15, 4.18, 19.03], [-1.69, 6.05, 21.12], [-4.27, 3.68, 21.57], [-4.16, 10.41, 7.01], [-2.09, 8.33, 7.01], [-2.08, 10.41, 7.14], [-4.16, 10.41, 9.05], [-2.08, 8.32, 9.05], [-4.16, 8.32, 9.22], [-2.08, 10.41, 11.24], [-4.16, 10.41, 11.24], [-2.08, 8.32, 11.24], [-4.16, 8.32, 13.28], [-4.16, 10.41, 13.37], [-2.08, 8.32, 13.37], [-2.08, 10.41, 15.32], [-4.16, 10.41, 15.5], [-2.08, 8.32, 15.5], [-4.23, 8.2, 17.33], [-2.02, 10.31, 17.43], [-2.3, 10.23, 19.39], [-4.22, 10.35, 19.28], [-2.04, 8.34, 19.5], [-2.2, 10.8, 21.14], [-3.95, 7.19, 22.33], [-0.0, 2.08, 7.01], [-6.25, 4.16, 7.01], [-6.24, 6.25, 7.14], [-0.0, 2.08, 9.05], [-6.24, 4.15, 9.05], [-8.32, 4.16, 9.22], [-6.24, 6.24, 11.24], [0.0, 2.08, 11.24], [-6.24, 4.16, 11.24], [0.0, 0.0, 13.28], [0.0, 2.08, 13.37], [-6.24, 4.16, 13.37], [-6.24, 6.24, 15.32], [0.0, 2.08, 15.5], [-6.24, 4.16, 15.5], [4.02, 8.22, 17.34], [-6.11, 6.42, 17.43], [-6.33, 6.03, 19.39], [0.07, 2.01, 19.32], [-6.32, 4.15, 19.0], [-5.99, 5.86, 21.2], [3.93, 8.06, 21.22], [-0.0, 6.24, 7.01], [2.08, 4.16, 7.01], [2.08, 6.25, 7.14], [-0.0, 6.24, 9.05], [-6.24, 8.32, 9.05], [0.0, 4.16, 9.22], [2.08, 6.24, 11.24], [0.0, 6.24, 11.24], [2.08, 4.16, 11.24], [0.0, 4.16, 13.28], [0.0, 6.24, 13.37], [2.08, 4.16, 13.37], [2.08, 6.24, 15.32], [0.0, 6.24, 15.5], [2.08, 4.16, 15.5], [-0.03, 4.0, 17.34], [2.19, 6.25, 17.41], [1.88, 6.05, 19.36], [-0.01, 6.17, 18.98], [1.91, 4.14, 19.48], [1.71, 6.62, 21.1], [-0.01, 3.98, 21.57], [-4.16, 2.08, 7.01], [2.08, 8.33, 7.01], [-2.08, 2.09, 7.14], [-0.0, 10.41, 9.05], [2.08, 8.32, 9.05], [0.0, 8.32, 9.22], [-2.08, 2.08, 11.24], [0.0, 10.41, 11.24], [2.08, 8.32, 11.24], [0.0, 8.32, 13.28], [0.0, 10.41, 13.37], [2.08, 8.32, 13.37], [-2.08, 2.08, 15.32], [0.0, 10.41, 15.5], [2.08, 8.32, 15.5], [-0.14, 8.23, 17.33], [-1.99, 2.13, 17.4], [-2.22, 1.96, 19.34], [0.02, 10.37, 19.37], [2.11, 8.39, 19.22], [-1.91, 2.39, 21.12], [-0.3, 8.16, 21.51], [-0.44, 5.23, 36.23], [-0.67, 3.61, 35.28], [0.9, 4.56, 34.42], [-1.91, 4.24, 34.01], [-1.98, 6.0, 33.11], [0.73, 2.91, 32.21], [-0.66, 5.34, 31.84], [-0.59, 3.58, 30.95], [0.85, 4.6, 30.04], [-1.93, 4.25, 29.69], [-1.99, 6.01, 28.8], [0.71, 2.94, 27.9], [-0.68, 5.38, 27.52], [-0.62, 3.6, 26.63], [0.82, 4.6, 25.75], [-1.95, 4.25, 25.31], [-2.04, 6.08, 24.49], [0.81, 2.93, 23.48], [-4.6, 7.31, 36.23], [-4.83, 5.69, 35.28], [-3.26, 6.64, 34.42], [-6.08, 6.32, 34.01], [-6.14, 8.08, 33.11], [-3.43, 5.0, 32.21], [-4.82, 7.42, 31.84], [-4.76, 5.66, 30.95], [-3.31, 6.68, 30.04], [-6.09, 6.33, 29.69], [-6.16, 8.1, 28.79], [-3.45, 5.0, 27.88], [-4.83, 7.41, 27.56], [-4.76, 5.67, 26.6], [-3.31, 6.69, 25.73], [-6.06, 6.37, 25.29], [-6.16, 8.21, 24.54], [-3.34, 4.97, 23.38], [-1.83, 2.46, 36.23], [2.11, 9.16, 35.28], [-0.48, 1.78, 34.42], [0.86, 9.78, 34.01], [-3.36, 3.23, 33.11], [3.5, 8.46, 32.21], [-2.05, 2.57, 31.84], [2.18, 9.13, 30.95], [-0.54, 1.83, 30.04], [0.85, 9.8, 29.69], [-3.38, 3.24, 28.79], [3.51, 8.46, 27.9], [-2.05, 2.57, 27.56], [2.21, 9.12, 26.67], [-0.53, 1.83, 25.75], [0.9, 9.81, 25.46], [-3.4, 3.19, 24.52], [3.7, 8.36, 23.46], [-5.99, 4.54, 36.23], [-2.05, 11.24, 35.28], [-4.64, 3.87, 34.42], [-3.3, 11.87, 34.01], [-7.53, 5.31, 33.11], [-0.66, 10.54, 32.21], [-6.21, 4.65, 31.84], [-1.98, 11.21, 30.95], [-4.7, 3.91, 30.04], [-3.31, 11.88, 29.69], [-7.53, 5.32, 28.8], [-0.67, 10.57, 27.89], [-6.23, 4.67, 27.51], [-2.0, 11.22, 26.62], [-4.72, 3.92, 25.67], [-3.32, 11.85, 25.33], [-7.62, 5.38, 24.52], [0.07, 10.13, 23.14], [0.95, 8.01, 36.23], [0.72, 6.38, 35.28], [2.29, 7.33, 34.42], [-0.53, 7.01, 34.01], [-0.59, 8.78, 33.11], [2.12, 5.69, 32.21], [0.73, 8.12, 31.84], [0.79, 6.35, 30.95], [2.24, 7.38, 30.04], [-0.54, 7.02, 29.69], [-0.6, 8.79, 28.8], [2.1, 5.7, 27.9], [0.73, 8.13, 27.54], [0.79, 6.38, 26.62], [2.25, 7.37, 25.69], [-0.52, 7.08, 25.32], [-0.57, 8.91, 24.58], [-5.28, 9.24, 23.15], [-3.22, 10.09, 36.23], [-3.44, 8.47, 35.28], [-1.87, 9.42, 34.42], [-4.69, 9.09, 34.01], [-4.75, 10.86, 33.11], [-2.05, 7.77, 32.21], [-3.43, 10.2, 31.84], [-3.37, 8.43, 30.95], [-1.93, 9.46, 30.04], [-4.7, 9.1, 29.69], [-4.76, 10.87, 28.81], [-2.04, 7.77, 27.91], [-3.43, 10.21, 27.56], [-3.36, 8.42, 26.68], [-1.95, 9.43, 25.75], [-4.69, 9.1, 25.48], [-4.77, 10.78, 24.51], [-1.85, 7.8, 23.39]], "largest_force_eV_per_A": 0.029}, "notes_on_the_results": {"warnings": ["The joined cell has rearranged, moving an atom of Sr in SrNb₄O₆ by 1.5 Å, and another search could end elsewhere.", "The crystals have begun to react or mix, and the values include that. These atoms have lost at least half of their shortest bonds to their own crystal, and are bonded to the other: 1 Sr of SrNb₄O₆ (from O to O)."]}, "run_times": ["structure search with the learned potential PET-MAD and D3 (218 atoms): 411 s on 16 vCPUs (Intel Xeon).", "r²SCAN+rVV10 relaxation of a slab in our DFT code, 2 runs (108 to 218 atoms): 190 to 757 s each on 16 vCPUs (Intel Xeon).", "r²SCAN+rVV10 single point of a slab in our DFT code, 2 runs (218 atoms): 271 to 521 s each on 60 vCPUs (AMD EPYC, Intel Xeon).", "r²SCAN+rVV10 relaxation of a slab in our DFT code, 5 runs (110 to 218 atoms): 648 to 4,347 s each on 16 vCPUs (AMD EPYC).", "r²SCAN+rVV10 single point of a slab in our DFT code (110 atoms): 553 s on 16 vCPUs (AMD EPYC).", "r²SCAN+rVV10 single point of a slab in our DFT code, 2 runs (108 to 110 atoms): 119 to 124 s each on 16 vCPUs (AMD EPYC)."]}